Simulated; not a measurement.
{"formula": "Sc6As3TeS2", "space_group": "C2/m", "property": "orbital make-up of the electronic states", "method": {"name": "r²SCAN, with Löwdin's projections of the states", "program": "our DFT code", "known_error": "In our tests on 61 crystals, our DFT code and VASP agreed within 0.05 eV on a centre and 1 point on a share nine times in ten, but another choice of orbitals often changes a share by 10 to 60% of itself, and typically moves a centre by 0.1 eV, or by 0.3 for an early metal's d and 0.7 for a metal's p."}, "notes": ["Our DFT code projects the states on free atoms' orbitals, made orthogonal by Löwdin's method, and our own script averages over energy, so counts and shares are approximate.", "A shell's centre is the mean energy of the middle 80% of its filled states, over all its element's atoms, and its marks are the means around their 10% and 90% points. Its count includes its share of the bonds, so a formally empty shell has one too.", "Energies are from the Fermi level, and states are counted down to −17 eV. A shell may have gaps between its marks, so its centre is a mean and needn't be a level. Weight in a distant band can pull a mark far out, and the centre too.", "Densities of states are of both spins, and are converged to about 5%, except beside narrow peaks and in dips. Those at the Fermi level are averaged over about 0.1 eV, so beside a steep edge they take in its tail.", "The rest of the states lies in shells that aren't named, such as most elements' outer s, or in no orbital, as between the atoms. Most metals' empty p shells aren't projected on, so their neighbours' counts and shares take in part of that weight.", "The d shell of Sc is wide enough to take in part of the neighbours' states, so its weight in the filled states and at the Fermi level can be too high.", "These states are calculated without spin–orbit coupling, which would split Te 5p."], "values": {"filled_shells": {"Sc 3d": {"electrons_per_atom": 1.9, "centre_eV": -3.26, "lower_mark_eV": null, "upper_mark_eV": -0.3}, "As 4s": {"electrons_per_atom": 1.6, "centre_eV": -11.6, "lower_mark_eV": -12.1, "upper_mark_eV": -10.7}, "As 4p": {"electrons_per_atom": 4.1, "centre_eV": -3.46, "lower_mark_eV": -5.3, "upper_mark_eV": -2.4}, "Te 5s": {"electrons_per_atom": 1.7, "centre_eV": -12.84, "lower_mark_eV": -13.2, "upper_mark_eV": -11.4}, "Te 5p": {"electrons_per_atom": 4.6, "centre_eV": -4.38, "lower_mark_eV": -6.0, "upper_mark_eV": -2.6}, "S 3p": {"electrons_per_atom": 4.9, "centre_eV": -5.2, "lower_mark_eV": -6.2, "upper_mark_eV": -3.8}}, "states_at_the_fermi_level_per_eV_per_atom": 0.39, "mean_states_per_eV_per_atom_in_ranges_from_the_fermi_level": {"−1.5 to 0 eV": 0.17, "−0.3 to 0 eV": 0.34, "0 to 0.3 eV": 0.46, "0 to 1.5 eV": 0.9}, "shares_at_the_fermi_level_percent": {"Sc 3d": 86, "As 4p": 4, "S 3p": 2, "Te 5p": 2, "the rest": 6}, "states_at_the_fermi_level_per_eV_per_atom_of_its_element": {"Sc 3d": 0.67, "As 4s": 0.003, "As 4p": 0.062, "Te 5s": 0.003, "Te 5p": 0.085, "S 3p": 0.052}}, "structure": {"cell": {"a": 16.822, "b": 3.858, "c": 7.764, "beta": 103.24}, "sites": [["Sc", "4i", 0.1682, 0, 0.0846], ["Sc", "4i", 0.1769, 0, 0.5895], ["Sc", "4i", 0.4972, 0, 0.2248], ["As", "2a", 0, 0, 0], ["As", "4i", 0.3369, 0, 0.668], ["Te", "2c", 0, 0, 0.5], ["S", "4i", 0.331, 0, 0.1639]], "relaxed_in": "r²SCAN", "starting_structure": "a calculated one from the Alexandria database"}, "ground_state": {"method": "r²SCAN", "program": "our DFT code", "energy_above_hull_meV_per_atom": 52, "magnetic_order": "none"}, "notes_on_the_results": {"notes": ["Part of Sc 3d lies far down, among the s bands, which pull its lower mark down to −8.3 eV, so that isn't given as a value.", "Within 1.5 eV of the Fermi level the density of states, per eV and atom and averaged over about 0.1 eV, is highest (1.75) at the upper end of that range. Within 1.5 eV of the Fermi level it is lowest (0.038) at −1.40 eV."]}, "run_times": {"this_property": ["Our DFT code, r²SCAN single point with density of states (12 atoms, 500 k-points, 2,916-point k-mesh for the density of states): 90 s on 16 vCPUs (AMD EPYC)."]}}